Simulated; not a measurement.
{"fragment": "CH3CHC", "formula": "C3H4", "face": "Mo₅Si₃(110)", "about": "Part of a network of reactions for the thermal atomic layer deposition of Mo5Si3 on itself. The slab was cut from the crystal at rev-vdW-DF2's lattice (a = 9.661, c = 4.905 Å), and is 6.8 Å thick, with its lowest 39% of atoms held and Si outermost. In rev-vdW-DF2 it had the lowest surface energy of 18 endings of 3 low-index faces that aren't polar, each in its smallest cell, at chemical potentials midway between those of the film's equilibria with its two neighbouring solids. In rev-vdW-DF2's tests of this slab with Cl, CO and an adatom, a finer k-mesh than the energies' moved an energy of adsorption by up to 0.01 eV (0.7%), a wider cell (where the site was the same) by 0.010 eV (0.5%), and more held layers by 0.11 eV (5.8%), where the percentages are of those energies' mean size.", "method": "Plane-wave PAW DFT. rev-vdW-DF2 made the structures and vibrations, from starts that learned potentials proposed, and r²SCAN+rVV10, optB88-vdW and RPBE are single points on those structures. optB88-vdW is close kin to rev-vdW-DF2, so their agreement shows little, and RPBE has no dispersion, so it binds large fragments too weakly. A star marks what is adsorbed. Each fragment is alone in its cell on a clean face, where a film that grows is crowded and rough. Energies are electronic, with no zero-point energy unless they say so. The slab is Mo30Si24, with its lowest 21 atoms held, in a cell of 1.01 nm² by 25 Å, with a dipole correction. Its k-mesh is 2×2 shifted for structures and 3×3 for energies, which are extrapolated from a Gaussian smearing of 0.2 eV. Each energy had a search for lower electronic states. rev-vdW-DF2's also tested for a magnet, and the other methods have spin only where it found one. Free molecules and solids were relaxed in rev-vdW-DF2 too, in cells and meshes of their own, and each method has one cutoff for them and the slab. Atoms count as bonded within 1.22 times the sum of their covalent radii plus 0.1 Å, and hollows of different stacking aren't told apart. Wavenumbers are with the slab held still, so by the reduced mass the stretch of a bond to one of its atoms is too low, by up to about half where that atom is much the lighter.", "search": "The learned potential PET-MAD relaxed 112 starts, which were made by docking it at random sites. It then tried 64 changes to the lowest. Another learned potential relaxed 144 more starts. DFT relaxed 5 of the proposed structures.", "known_errors": ["Against 9 binding energies of H, O and small molecules on Ru, Rh and Ir, derived from measurements, the mean absolute error was 0.33 eV (29% of the mean size) in rev-vdW-DF2, 0.49 (43%) in r²SCAN+rVV10, 0.33 (29%) in optB88-vdW and 0.29 (25%) in RPBE. In rev-vdW-DF2, all of them were too strong. RPBE's error is mostly that of NH₃ and two alkanes, which it binds too weakly or not at all. In rev-vdW-DF2, 7 differences between them of over 0.2 eV (0.61 on average) were 25% off, and 100% had the right sign. So rev-vdW-DF2 missed our pass mark (0.2 eV and 25%, with differences under 50% off and 85% right in sign). Trends between faces are barely tested. No measured case had a halogen, a precursor or a large ligand, or was on Mo or a compound.", "A random 75 early fragments were searched again, about three times as hard and from another seed. In rev-vdW-DF2 that found a state over 0.1 eV lower (3% of a mean formation energy) in 6 of them, by at most 0.8 eV. The larger ones among them had had about 50 to 65 starts on PET-MAD, where later ones have 112."], "formation_energy_eV": {"reaction": "3 CH4(g) → CH3CHC* + 4 H2(g)", "rev-vdW-DF2": 2.37, "r²SCAN+rVV10": 2.72, "optB88-vdW": 2.37, "RPBE": 3.39, "range": "1.02 eV, 38% of their mean size (0.35 eV without RPBE)", "signs": "agree"}, "in_rev-vdW-DF2": {"bonded": "C to 2 Mo and 1 Si; C to 1 Mo", "bonds_to_the_slab_Å": {"C1–Si(s)": [1.92], "C1–Mo(s)": [2.08, 2.23], "C2–Mo(s)": [2.52]}, "own_bonds_Å": {"C1–C2": 1.39, "C2–H3": 1.1, "C2–C4": 1.5, "C4–H5": 1.1, "C4–H6": 1.1, "C4–H7": 1.1}, "bader_charge_e": -1.11, "bader_charges_e": {"C1": -1.11, "C2": -0.09, "H3": 0.02, "C4": 0.03, "H5": 0.01, "H6": 0.02, "H7": 0.01}, "work_function_eV": {"clean": 4.92, "with_it": 4.54}, "d_band_centre_of_the_bonded_atoms_when_clean_eV": -0.32, "largest_move_of_a_slab_atom_Å": 0.15, "wavenumbers_cm-1": "99 117 189 260 284 397 487 550 826 908 998 1064 1250 1343 1396 1418 1449 2910 2952 2978 3020", "poses_and_their_eV_above_it_on_the_structures_mesh": [["C to 2 Mo and 1 Si; C to 1 Mo", 0.0], ["C to 1 Mo and 2 Si; C to 1 Mo", 0.05], ["C to 2 Mo and 1 Si; C to 1 Mo", 0.1], ["C to 2 Mo", 0.63]], "structure_Å": "C1 0.00 0.00 0.34; C2 0.78 0.42 1.41; H3 0.64 1.45 1.78; C4 1.48 -0.50 2.37; H5 2.44 -0.08 2.71; H6 0.84 -0.62 3.26; H7 1.66 -1.49 1.93; Si(s) -1.04 1.11 -0.83; Mo(s) 1.81 0.42 -0.89; Mo(s) -0.13 -1.64 -0.94"}, "run_times": ["a search for a fragment's poses with the learned potential PET-MAD (61 atoms): 520 s on 16 vCPUs (Intel Xeon).", "relaxations with a learned potential, and not DFT (61 atoms): 19 s on one shared H100.", "rev-vdW-DF2 relaxation of a slab, 6 runs (54 to 61 atoms): 20 to 440 s each on 16 vCPUs (AMD EPYC, Intel Xeon).", "rev-vdW-DF2 single point on a slab, with a search for lower electronic states, 4 runs (54 to 61 atoms): 17 to 346 s each on 16 vCPUs (AMD EPYC, Intel Xeon).", "r²SCAN+rVV10 single point on a slab, with a search for lower electronic states, 2 runs (54 to 61 atoms): 51 to 74 s each on 16 vCPUs (AMD EPYC).", "optB88-vdW single point on a slab, with a search for lower electronic states, 2 runs (54 to 61 atoms): 41 to 121 s each on 16 vCPUs (Intel Xeon).", "RPBE single point on a slab, with a search for lower electronic states, 2 runs (54 to 61 atoms): 22 to 41 s each on 16 vCPUs (AMD EPYC, Intel Xeon).", "rev-vdW-DF2 force constants of an adsorbate by finite differences in the DFT code, 2 runs (61 atoms): 282 to 316 s each on 16 vCPUs (Intel Xeon)."]}